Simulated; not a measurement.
{"film": "amorphous InGaZnO₄ (cooled at 270 K/ps)", "defect": "one added H", "method": "Plane-wave PAW DFT in VASP 6.6.1, with the potentials In_d, Ga_d_GW, Zn, O and H, at 450 eV, in a periodic amorphous cell of about 72 metal atoms, made self-consistent at the one k-point (¼, ¼, ¼). Each run begins with a rough one in PBEsol, which in a charged cell gives a BRMIX warning, as it starts from neutral atoms. Every run is a single point at a structure that r²SCAN relaxed in our DFT code, in a cell that a learned potential had quenched. A defect's structure is a minimum from a search about one site. It needn't be the lowest there, nor its charge the stable one. The cell has one defect for about 100 O, and a uniform background cancels any charge. Its O are matched to the perfect film's by the least movement, which also names any vacant site, and a distance from the defect is from the nearest of that site and its H. r²SCAN and LAK are meta-GGAs, and HSE06 is a screened hybrid. A shift is a core electron's binding energy, as XPS sees it, less its element's mean in the perfect cell. An initial-state shift has no hole, and is that of the depth of r²SCAN's 1s level, for the metals too. A shift with the hole comes from the cost in total energy of taking an electron from one atom's O 1s, In 3d, Ga 2p or Zn 2p shell and out of the cell, while the valence electrons relax, without spin, and the atoms and the other core electrons are held. That cost less the 1s level's depth is set against its mean over eight O, or two atoms of that metal, drawn at random from the perfect cell, and the difference is added to the initial-state shift. A defect's cell is aligned with the perfect one on the levels of the half of the atoms that lie furthest from the defect. The atoms described are any hydroxyl's O, the nearest metal to any H on metal and, where electrons are trapped, the nearby metal or pair of metals whose spheres gain most s electrons in r²SCAN. Beside an H, those must also match the metals that hold the electrons in our DFT code. If that leaves no O or no metal, the most changed one is added, which is that within 4 Å whose 1s level the defect moves most, up or down. In, Ga and Zn count as bonded to O within 2.65, 2.35 and 2.5 Å, and to H within 2.45, 2.2 and 2.25, and H to O within 1.3.", "film's_making": "The film is modelled by 8 cubic, periodic and stoichiometric cells of 168 atoms, with no surface and no hydrogen of their own. A learned potential cooled each from a melt, at 270 K/ps from 1,900 to 700 K, at no pressure. r²SCAN relaxed the cells to zero pressure, though a cube keeps a shear stress of about 1 GPa, and aged them: it put a vacancy (neutral, and +2) or a proton at each O, or a hydride beside each metal atom, relaxed, undid that and relaxed again, and kept any form that was over 0.04 eV lower with no O–O or metal–metal bond. A wider search can still find lower ones. A sputtered or ALD film isn't made so, and its structure may differ.", "known_errors": "An initial-state shift can have the wrong sign beside a defect: in our first 450 or so defects, r²SCAN's hole added 0.4 to 1.0 eV at a hydroxyl, and took 0.3 to 1.0 eV from a metal with trapped electrons, 0.2 ± 0.1 from a hydride's metal and 0.1 ± 0.2 from an O beside a vacancy. Beside a charged defect that was alone, with no free carriers, the shifts would be roughly 0.2 eV higher for each positive charge and lower for each negative one, which can be 100% of them, and that isn't added. The few drawn atoms leave the zero of the shifts with a hole unsure by about 0.04 eV, or 8% of a shift of 0.5 eV. In five defects' cells, a cutoff of 600 eV or four k-points moved r²SCAN's shifts by at most 0.01 eV, or 2% of their mean size. Between gases, such shifts were within about 5% of those of PySCF with all electrons, though each metal had only two or three gases. No larger cell was tried, and no second code has repeated a film.", "lab_check": "Against hydroxyls' measured O 1s shifts in eight crystalline hydroxides and oxyhydroxides, r²SCAN's were 14% (0.16 eV) off on average, mostly too small, which passes our bar of 25%. LAK's and HSE06's were 12% off. In amorphous InGaZnO₄, ZnGa₂O₄ and ZnAl₂O₄, seven separations of O 1s from a metal's line, less the same in that metal's own oxide, were 92% (0.23 eV) off in r²SCAN, which misses that bar, though the sources themselves scatter by 0.1 to 0.3 eV. The shifts of metal–metal bonds in GaSe and InSe had the right sign and were 33% too small, but are too few for a test. No shift at a vacancy or a hydride was checked.", "series": "XPS shifts: added H atoms in amorphous InGaZnO₄ (cooled at 270 K/ps)", "cell": {"name": "cell 1, site 88", "atoms_with_no_defect": "In24 Ga24 Zn24 O96", "side_Å": 13.06, "film's_density_g/cm³": 5.75}, "charge": "+1", "hydrogen_is": "a hydroxyl", "atoms_within_4_Å_of_the_defect_or_described_below,_by_their_numbers_in_this_cell,_xyz_in_Å": "H 168: 0.00 0.00 0.00; O 88: 0.14 -0.25 0.94; O 165: -0.43 0.81 -1.54; Ga 41: -1.07 -1.57 1.51; Ga 24: -2.14 1.27 -0.81; In 1: 0.04 1.69 2.08; O 154: 1.33 2.37 0.59; O 116: -1.76 1.96 0.91; In 5: 1.44 1.96 -1.45; O 124: 2.73 0.51 -0.80; Ga 42: -0.03 -0.42 -2.88; In 6: 2.73 0.17 1.25; O 128: 1.44 -1.44 -2.48; O 81: -2.14 -2.45 0.36; O 75: -3.12 -0.24 -0.96; O 139: 2.56 -1.90 1.08; O 164: -2.44 -0.59 2.34; O 134: 1.88 0.87 3.01; O 89: -0.28 -2.36 2.89; In 23: 3.36 -1.26 -1.63", "atoms": [{"line": "O 1s of atom 88", "is": "a hydroxyl's O", "neighbours_(and_how_many_O_each_metal_has)": "Ga at 1.87 Å (4 O), In at 2.26 Å (6 O); H at 0.983 Å", "from_the_defect_Å": 0.98, "in_the_perfect_film": "Ga at 1.81 Å (4 O), In at 2.07 Å (6 O), In at 2.26 Å (6 O)", "moved_from_there_Å": 0.38, "initial-state_shift_in_r²SCAN_eV": 1.28, "of_which_the_change_from_the_perfect_film_eV": 1.55, "shift_with_the_hole_eV": {"r²SCAN": 1.98, "LAK": 2.13, "HSE06": 2.02}}, {"line": "Ga 2p of atom 41", "is": "the most changed metal within 4 Å", "neighbours": "O at 1.77, 1.80, 1.87 and 1.88 Å; nearest metal In at 2.94 Å", "from_the_defect_Å": 2.42, "in_the_perfect_film": "O at 1.80, 1.81, 1.84 and 1.91 Å; nearest metal In at 3.00 Å", "moved_from_there_Å": 0.19, "initial-state_shift_in_r²SCAN_eV": 0.28, "of_which_the_change_from_the_perfect_film_eV": 0.41, "shift_with_the_hole_eV": {"r²SCAN": 0.37, "LAK": 0.37, "HSE06": 0.37}}], "other_atoms_within_4_Å": {"columns": "the atom (and its neighbours), its distance from the defect in Å, its initial-state shift in r²SCAN, and the change in that from the perfect film, in eV", "rows": ["O 165 (InGa2) 1.79 1.17 0.35", "Ga 24 (4 O) 2.62 0.19 0.18", "In 1 (6 O) 2.68 0.37 0.36", "O 154 (In2Ga, was In3Ga) 2.78 0.11 0.13", "O 116 (InGa2Zn) 2.78 0.26 0.12", "In 5 (5 O) 2.84 0.17 0.19", "O 124 (In3) 2.89 -0.38 0.22", "Ga 42 (4 O) 2.91 0.68 0.08", "In 6 (4 O, was 6 O) 3.01 0.02 0.26", "O 128 (In2Ga) 3.20 0.02 0.08", "O 81 (In2Ga) 3.27 0.16 0.19", "O 75 (InGa2) 3.28 -0.13 0.10", "O 139 (In2Ga) 3.37 -0.22 0.09", "O 164 (InGa2Zn) 3.44 0.69 0.12", "O 134 (In2Ga, was In3Ga) 3.66 0.50 0.28", "O 89 (InGaZn) 3.74 0.05 0.31", "In 23 (5 O) 3.94 -0.07 0.02"]}, "initial-state_shifts_in_r²SCAN_of_the_cell's_95_O_other_than_a_hydroxyl's": {"mean_change_from_the_perfect_film_of_the_11_within_4_Å_eV": 0.18, "greatest_eV": {"here": 1.17, "at_the_same_sites_in_the_perfect_film": 0.82}, "number_over_+0.8_eV": {"here": 2, "at_the_same_sites_in_the_perfect_film": 1}}, "rough_addition_to_the_shifts_beside_the_defect_if_it_were_alone,_with_no_background_or_free_carriers,_as_a_point_charge_in_the_film's_calculated_static_permittivity_eV": 0.21, "mean_seconds_for_one_hole_on_16_vCPUs,_with_the_last_two_starting_from_r²SCAN's_orbitals": {"the start in PBEsol": 452, "r²SCAN": 832, "LAK": 914, "HSE06": 3697}, "run_times": ["r²SCAN ground state, with core levels and field gradients, in VASP, 2 runs (168 to 169 atoms): 793 to 948 s each on 16 vCPUs (AMD EPYC, Intel Xeon).", "single points with a core hole in r²SCAN, then LAK, then HSE06, in VASP, 2 runs (169 atoms): 5,265 to 6,532 s each on 16 vCPUs (Intel Xeon).", "LAK ground state, with core levels and field gradients, in VASP (169 atoms): 817 s on 16 vCPUs (AMD EPYC).", "HSE06 ground state, with core levels and field gradients, in VASP (169 atoms): 4,323 s on 16 vCPUs (Intel Xeon)."]}